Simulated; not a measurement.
{"reaction": "La(dmap)3 → La(dmap)2 + dmap", "what": "Loss of dmap from tris(1-dimethylamino-2-propoxo)lanthanum as a radical, in the gas", "ligands": {"dmap": "1-dimethylamino-2-propoxo"}, "about": "Each species is calculated as one uncharged molecule in vacuum, in its lowest form found, whatever its form in a real solid, liquid or vapour. Molecules are chosen to fill series, and some have never been made.", "series": ["Loss of dmap from M(dmap)3 as a radical, in the gas", "Loss of X from LaX3 as a radical, in the gas"], "method": {"program": "The DFT code, in Gaussian basis sets, with all electrons and scalar relativity (X2C).", "structures": "Shapes, conformers and spins were searched with the learned potential OrbMol-v2. The lowest few of each spin were then relaxed in PBE0-D3(BJ), which also gave the harmonic vibrations. That used x2c-TZVPPall on C and H, and the energies' basis on other atoms.", "energies": "Single points on those structures, each with a search for lower electronic states, in x2c-TZVPPall (quadruple zeta from K on) with added diffuse functions, and with no counterpoise correction. Open shells are unrestricted, and so is a singlet where that lowers it. Each species has the spin that is lowest in ωB97M-V, which is the main method. ωB97M(2) is a double hybrid. Its second-order term can fail badly for a partly filled d shell, above all in the first row.", "thermal_terms": "An ideal gas at 1 bar, of rigid rotors with PBE0-D3(BJ)'s unscaled harmonic vibrations. The entropy of modes under about 100 cm⁻¹ is damped by Grimme's formula. Only one conformer counts, so entropies and free energies of floppy molecules are rough. All the methods share these terms, and the spin–orbit shift.", "charges_and_bond_orders": "Intrinsic charges and spin populations come from the DFT code's own form of intrinsic atomic orbitals, and bond orders are Wiberg–Mayer indices in similar orbitals.", "spin_orbit_coupling": "Its shift is that of self-consistent two-component PBE0, in a triple-zeta basis with spin–orbit core potentials on heavy atoms. A light degenerate radical has its first-order lowering instead, and a free F, Cl or Br atom has its hydride's shift plus that lowering (an atom's from the DFT code's built-in PBE atom)."}, "check_against_measurements": "This reaction counts as unchecked, as the check had too few cases like it. On 30 measured transition metals' bond enthalpies (nearly all to F, Cl or methyl, and none of them to Zr or Hf), ωB97M-V is off by a mean of 18 kJ/mol (4.8%), and passes the marks that were set beforehand.", "check_of_the_search": "Of 139 random reactions that were searched again, with 2.5 times the effort and other random starts, 0 of 263 species and 2 of 32 saddles came out over 4 kJ/mol lower. The largest fall in a barrier was 41 kJ/mol (13%). The reaction enthalpies moved by a mean of 0.1 kJ/mol (0.04%). That leaves out 1 whose repeat hadn't ended.", "doubts": ["Some of these results are doubtful; see the notes after them."], "products_less_reactants": {"enthalpy_at_298_K_kJ_per_mol": {"ωB97M-V": 530.2, "PBE0-D3(BJ)": 487.4, "r²SCAN-D4": 469.8, "ωB97M(2)": 518.2}, "agreement": "The 4 values agree on its sign. They span 60 kJ/mol, or 11% of ωB97M-V's.", "its_parts_kJ_per_mol": {"ωB97M-V electronic energy": 538.2, "spin–orbit shift": -0.4, "PBE0-D3(BJ) zero-point energy": -7.2, "heating to 298 K": -0.5}, "PBE0-D3(BJ)_entropy_at_298_K_J_per_mol_K": 209, "ωB97M-V_Gibbs_energy_at_1_bar_kJ_per_mol": {"298 K": 468, "500 K": 423, "700 K": 378}, "D3(BJ)_dispersion's_part_of_PBE0's_value_kJ_per_mol": 29.2}, "the_broken_bond_in_PBE0-D3(BJ)": {"ligand": "dmap", "binds": "by 2 of its 2 possible donor atoms", "distances_Å": {"La–O": 2.251, "La–N": 2.832}, "sum_of_those_bonds'_orders": 0.97, "ligand's_intrinsic_charge_e": -0.4, "ligand's_Bader_charge_e": -0.73, "electronic_energy_to_part_the_unrelaxed_fragments_kJ_per_mol": 539, "their_relaxation_afterwards_kJ_per_mol": {"the rest": -11, "the ligand": -34}}, "ceilings_on_the_rate": {"method": "A rough ceiling, as no path was searched: the equilibrium constant, times the rate at which the two products would rejoin if every collision of hard spheres 5 Å across did so, and at most kT/h. A barrier to rejoining, a change of spin or the need to line up makes the real rate lower, perhaps by powers of ten. It's the forward rate alone, in the high-pressure limit, so a small molecule at a reactor's pressure can be far slower, and a surface far faster. The rates aren't checked against measurements, and an error of 10 kJ/mol changes one 8-fold at 300 °C. The methods share their entropies, whose error can be tenfold too, and isn't in the spread.", "200 °C": {"log10_of_the_rate_per_s": {"ωB97M-V": -37.7, "PBE0-D3(BJ)": -33.0, "r²SCAN-D4": -31.1, "ωB97M(2)": -36.4}, "spread_across_methods_in_powers_of_ten": 6.7, "in_ωB97M-V": {"set_by": "the products' parting", "ΔH_kJ_per_mol": 528, "log10_of_the_prefactor_of_exp(−ΔH/RT)_per_s": 20.6}}, "300 °C": {"log10_of_the_rate_per_s": {"ωB97M-V": -27.5, "PBE0-D3(BJ)": -23.6, "r²SCAN-D4": -22.0, "ωB97M(2)": -26.4}, "spread_across_methods_in_powers_of_ten": 5.5, "in_ωB97M-V": {"set_by": "the products' parting", "ΔH_kJ_per_mol": 527, "log10_of_the_prefactor_of_exp(−ΔH/RT)_per_s": 20.6}}, "400 °C": {"log10_of_the_rate_per_s": {"ωB97M-V": -20.2, "PBE0-D3(BJ)": -16.9, "r²SCAN-D4": -15.6, "ωB97M(2)": -19.3}, "spread_across_methods_in_powers_of_ten": 4.7, "in_ωB97M-V": {"set_by": "the products' parting", "ΔH_kJ_per_mol": 526, "log10_of_the_prefactor_of_exp(−ΔH/RT)_per_s": 20.6}}}, "species": [{"species": "La(dmap)3", "name": "tris(1-dimethylamino-2-propoxo)lanthanum", "formula": "C15H36LaN3O3", "spin": "singlet", "starts_relaxed": {"by the learned potential": 32, "by DFT, until clearly higher": 3}, "in_PBE0-D3(BJ)": {"bonds_to_the_centre": [{"ligand": "dmap", "count": 1, "binds": "by 2 of its 2 possible donor atoms", "distances_Å": {"La–O": 2.264, "La–N": 2.701}, "sum_of_those_bonds'_orders": 1.0, "ligand's_intrinsic_charge_e": -0.39}, {"ligand": "dmap", "count": 1, "binds": "by 2 of its 2 possible donor atoms", "distances_Å": {"La–O": 2.244, "La–N": 2.801}, "sum_of_those_bonds'_orders": 1.0, "ligand's_intrinsic_charge_e": -0.39}, {"ligand": "dmap", "count": 1, "binds": "by 2 of its 2 possible donor atoms", "distances_Å": {"La–O": 2.251, "La–N": 2.832}, "sum_of_those_bonds'_orders": 0.97, "ligand's_intrinsic_charge_e": -0.4}], "angles_degrees": {"N–La–N": [93, 123, 131], "N–La–O": [64, 66, 85, 89, 91, 138, 144], "O–La–O": [113, 115, 126]}, "centre's_charge_e": {"intrinsic": 1.18, "Bader": 2.17}, "dipole_moment_D": 2.9, "highest_filled_level_eV": -6.06, "orbital_gap_eV": 5.72, "zero_point_energy_kJ_per_mol": 1350.2, "entropy_at_298_K_J_per_mol_K": 775, "strongest_harmonic_infrared_bands_[cm⁻¹,km/mol]": [[965, 204], [1122, 189], [1181, 409], [2959, 189], [2982, 418]], "atoms_Å": "La 0.000 0.000 0.000; O 0.342 -0.480 -2.186; C 1.476 -0.987 -2.783; C 1.821 -0.250 -4.068; C 2.656 -0.901 -1.811; N 2.291 -1.351 -0.469; C 3.320 -1.013 0.503; C 1.998 -2.775 -0.428; H 1.331 -2.051 -3.051; H 0.990 -0.327 -4.771; H 1.989 0.810 -3.857; H 2.717 -0.656 -4.546; H 3.526 -1.463 -2.189; H 2.954 0.150 -1.726; H 3.468 0.067 0.518; H 2.998 -1.328 1.497; H 4.276 -1.507 0.274; H 1.198 -3.011 -1.130; H 1.666 -3.045 0.574; H 2.879 -3.377 -0.693; O 1.138 1.779 0.758; C 1.196 3.042 0.210; C 2.627 3.476 -0.070; C 0.388 3.091 -1.089; N -0.929 2.462 -0.961; C -1.570 2.394 -2.265; C -1.767 3.166 -0.007; H 0.766 3.784 0.908; H 3.095 2.785 -0.778; H 2.677 4.486 -0.486; H 3.203 3.454 0.856; H 0.283 4.129 -1.448; H 0.932 2.531 -1.859; H -1.685 3.392 -2.715; H -2.561 1.951 -2.167; H -0.973 1.766 -2.927; H -1.314 3.137 0.984; H -2.746 2.687 0.044; H -1.917 4.219 -0.290; O -0.509 -1.477 1.620; C -1.636 -2.221 1.879; C -1.903 -2.356 3.370; C -2.848 -1.581 1.196; N -2.564 -1.187 -0.184; C -3.681 -0.447 -0.740; C -2.270 -2.339 -1.025; H -1.527 -3.248 1.479; H -2.027 -1.366 3.817; H -1.051 -2.837 3.852; H -2.798 -2.950 3.575; H -3.722 -2.253 1.236; H -3.108 -0.670 1.746; H -4.603 -1.048 -0.765; H -3.876 0.444 -0.139; H -3.449 -0.140 -1.761; H -2.016 -2.000 -2.030; H -1.414 -2.882 -0.626; H -3.124 -3.031 -1.077"}}, {"species": "La(dmap)2", "name": "bis(1-dimethylamino-2-propoxo)lanthanum", "formula": "C10H24LaN2O2", "spin": "doublet", "⟨S²⟩_in_ωB97M-V": 0.75, "starts_relaxed": {"by the learned potential": 32, "by DFT, until clearly higher": 3}, "in_PBE0-D3(BJ)": {"bonds_to_the_centre": [{"ligand": "dmap", "count": 2, "binds": "by 2 of its 2 possible donor atoms", "distances_Å": {"La–O": 2.176, "La–N": 2.695}, "sum_of_those_bonds'_orders": 1.2, "ligand's_intrinsic_charge_e": -0.31}], "angles_degrees": {"N–La–N": [133], "N–La–O": [67, 87], "O–La–O": [112]}, "centre's_charge_e": {"intrinsic": 0.62, "Bader": 1.39}, "centre's_intrinsic_spin_population": 0.91, "dipole_moment_D": 5.22, "highest_filled_level_eV": -2.45, "orbital_gap_eV": 1.83, "zero_point_energy_kJ_per_mol": 901.5, "entropy_at_298_K_J_per_mol_K": 600, "strongest_harmonic_infrared_bands_[cm⁻¹,km/mol]": [[1124, 136], [1178, 246], [1496, 128], [2978, 107], [2996, 403]], "atoms_Å": "La 0.000 0.000 0.000; O -2.031 0.780 -0.056; C -2.626 1.767 0.719; C -3.950 1.304 1.300; C -1.669 2.165 1.842; N -0.294 2.308 1.359; C -0.157 3.422 0.430; C 0.634 2.452 2.473; H -2.829 2.653 0.097; H -3.797 0.424 1.931; H -4.421 2.085 1.902; H -4.632 1.032 0.494; H -1.661 1.366 2.591; H -2.004 3.088 2.341; H -0.422 4.377 0.904; H -0.801 3.272 -0.437; H 0.875 3.482 0.081; H 0.565 1.575 3.117; H 1.655 2.520 2.094; H 0.423 3.355 3.062; O 0.465 -0.945 1.905; C -0.110 -2.054 2.511; C -0.499 -1.770 3.950; C -1.339 -2.481 1.708; N -1.083 -2.453 0.267; C -2.320 -2.629 -0.482; C -0.097 -3.448 -0.129; H 0.612 -2.886 2.520; H 0.383 -1.477 4.520; H -0.944 -2.646 4.429; H -1.221 -0.949 3.990; H -1.692 -3.476 2.022; H -2.145 -1.766 1.902; H -2.114 -2.569 -1.552; H -2.784 -3.604 -0.274; H -3.018 -1.834 -0.222; H 0.078 -3.382 -1.205; H 0.850 -3.267 0.381; H -0.434 -4.467 0.108"}}, {"species": "dmap", "name": "1-dimethylamino-2-propoxyl radical", "formula": "C5H12NO", "smiles": "C[C@H]([O])CN(C)C", "spin": "doublet", "⟨S²⟩_in_ωB97M-V": 0.758}], "notes_on_the_results": {"doubts": ["Without the double hybrid the functionals' values of the reaction energy still span 60 kJ/mol, and no CCSD(T) decides between them."]}, "run_times": ["search over shapes, conformers and spins, with the learned potential OrbMol-v2, 3 runs (19 to 58 atoms): 47 to 896 s each on 4 vCPUs (AMD EPYC).", "PBE0-D3(BJ) relaxations and vibrations, in the DFT code (58 atoms): 2,031 s on 32 vCPUs (AMD EPYC).", "single points in four functionals, with PBE0's charges and bond orders, in the DFT code (58 atoms): 701 s on 32 vCPUs (AMD EPYC).", "PBE0-D3(BJ) relaxations and vibrations, in the DFT code (39 atoms): 7,377 s on 16 vCPUs (AMD EPYC).", "single points in four functionals, with PBE0's charges and bond orders, in the DFT code (39 atoms): 2,609 s on 16 vCPUs (AMD EPYC).", "PBE0-D3(BJ) relaxations and vibrations, in the DFT code (19 atoms): 68 s on 8 vCPUs (AMD EPYC).", "single points in four functionals, with PBE0's charges and bond orders, in the DFT code (19 atoms): 81 s on 8 vCPUs (AMD EPYC).", "PBE0 single points without and with spin–orbit coupling, in the DFT code (58 atoms): 63 s on 32 vCPUs (AMD EPYC).", "PBE0 single points without and with spin–orbit coupling, in the DFT code (39 atoms): 420 s on 16 vCPUs (AMD EPYC).", "PBE0 single points without and with spin–orbit coupling, in the DFT code (19 atoms): 89 s on 4 vCPUs (AMD EPYC).", "PBE0-D3(BJ) single points of the two unrelaxed fragments, in the DFT code (39 atoms): 126 s on 16 vCPUs (AMD EPYC)."]}